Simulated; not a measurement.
{"fragment": "Ir(EtCp)(CO)2", "formula": "IrC9H9O2", "covered_by": "(EtCp)*, 3 in the cell, or 1.9 a nm²", "abbreviations": {"EtCp": "ethylcyclopentadienyl, C7H9"}, "face": "Ir(111)", "about": "Part of a network of reactions for the thermal atomic layer deposition of Ir on itself. The slab was cut from the crystal at rev-vdW-DF2's lattice (a = 3.859 Å), and is 11.1 Å thick, with its lowest 67% of atoms held. In rev-vdW-DF2's tests of this slab with Cl, CO and an adatom, a finer k-mesh than the energies' moved an energy of adsorption by up to 0.02 eV (1.0%), a wider cell (where the site was the same) by 0.05 eV (2.3%), and more held layers by 0.06 eV (2.9%), where the percentages are of those energies' mean size.", "method": "Plane-wave PAW DFT in our DFT code. rev-vdW-DF2 made the structures and vibrations, from starts that learned potentials proposed, and r²SCAN+rVV10, optB88-vdW and RPBE are single points on those structures. optB88-vdW is close kin to rev-vdW-DF2, so their agreement shows little. RPBE has no dispersion, so it binds large fragments too weakly, to the slab and to each other. A star marks what is adsorbed. Energies are electronic, with no zero-point energy unless they say so. PET-MAD ran with D3 dispersion. The slab is Ir150, with its lowest 100 atoms held, in a cell of 1.61 nm² by 30 Å, with a dipole correction. Its k-mesh is 2×2 shifted for structures and 3×3 shifted for energies, which are extrapolated from a Gaussian smearing of 0.2 eV. Each energy had a search for lower electronic states. rev-vdW-DF2's also tested for a magnet, and the other methods have spin only where it found one. In a bond or a structure the slab's atoms are marked (s) and the layer's (l), and z is from the slab's highest atom under the layer alone. Atoms count as bonded within 1.22 times the sum of their covalent radii plus 0.1 Å, and hollows of different stacking aren't told apart. Wavenumbers are with the slab held still, so by the reduced mass the stretch of a bond to one of its atoms is too low, by up to about half where that atom is much the lighter. The layer is held still too, so the stretch of a heavy atom's bond to one of its light atoms can be several times too low. The layer's copies are spectators, and whatever the equation names is added to them. Every structure has that same count, which stay whole on the slab but are arranged anew, and its energy is taken against the layer alone, as its own search arranged it, which needn't be the lowest way. What is added can squeeze the spectators into the rest of a small cell, which can cost more than on a wide face at this coverage. Only a metal atom that is added, bare or in a complex, may bond to spectators, and not if one of its ligands is their like. Any other bond to one counts as another species, and so as another step. Whether such a layer would form, or last at a process's temperature, isn't tested here.", "the_layer_alone_in_rev-vdW-DF2": {"copies_by_their_bonds": {"C to 1 Ir (×5)": 3}}, "known_errors": ["Against 9 binding energies of H, O and small molecules on Ru, Rh and Ir, derived from measurements, the mean absolute error was 0.33 eV (29% of the mean size) in rev-vdW-DF2, 0.49 (43%) in r²SCAN+rVV10, 0.33 (29%) in optB88-vdW and 0.29 (25%) in RPBE. In rev-vdW-DF2, all of them were too strong. RPBE's error is mostly that of NH₃ and two alkanes, which it binds too weakly or not at all. In rev-vdW-DF2, 7 differences between them of over 0.2 eV (0.61 on average) were 25% off, and 100% had the right sign. So rev-vdW-DF2 missed our pass mark (0.2 eV and 25%, with differences under 50% off and 85% right in sign). Trends between faces are barely tested. No measured case had a halogen, a precursor or a large ligand, or was on Mo or a compound.", "In all 26 whole reactions that were checked against tabulated enthalpies (of metal halides, carbonyls and RuO₄), all four methods put the way from the gaseous precursor to the film too far uphill, by a mean 1.6 to 1.9 eV a molecule (47% to 57% of the mean size). Their spread doesn't show this error, and how it's shared among the steps is unknown.", "That check is of clean faces. Among spectators only two values were checked, water's binding among O on Ru and CO's barrier to burning among O on Rh (with 0.44 of a layer, against the measured 0.5), and the mean absolute error was 0.18 eV (20% of the mean size) in rev-vdW-DF2, 0.33 (37%) in r²SCAN+rVV10, 0.18 (21%) in optB88-vdW and 0.27 (30%) in RPBE. These are too few for a pass.", "A lower arrangement may exist. A fragment that is no step's reactant has seldom had such a start.", "Of 161 random states and tops on covered faces, a search twice as long from another seed found one lower by over 0.1 eV for 29 (18%), by 1.12 eV at most, and only a higher one for 25. It found one for 1 of the 2 that had none.", "In 14 random cases with no spin in the narrower cells, VASP's r²SCAN+rVV10 gave the saddles' heights over their two ends within 0.008 eV of this program's on average (1.0% of their mean size), and 0.04 eV at worst."], "search": "The learned potential PET-MAD relaxed 56 starts, and then 32 changes to the lowest. The starts brought the free molecule down onto the layer or into a hole in it, or took its poses from the clean face, so a lower form may lie behind a barrier. Another learned potential relaxed the lowest again. DFT relaxed 4 of the proposed structures.", "reaction": "Ir(EtCp)(CO)2(g) → Ir(EtCp)(CO)2*", "its_energy_eV": {"covered": {"rev-vdW-DF2": -2.98, "r²SCAN+rVV10": -3.53, "optB88-vdW": -2.99, "RPBE": 0.22, "range": "3.75 eV, 154% of their mean size (0.55 eV without RPBE)", "signs": "differ, but only by RPBE's"}, "clean": {"rev-vdW-DF2": -3.63, "r²SCAN+rVV10": -4.21, "optB88-vdW": -3.58, "RPBE": -1.08}}, "rise_from_the_clean_face_eV": {"rev-vdW-DF2": 0.66, "r²SCAN+rVV10": 0.69, "optB88-vdW": 0.59, "RPBE": 1.31, "range": "0.72 eV, 89% of their mean size (0.10 eV without RPBE)", "signs": "agree"}, "entrance": "PET-MAD pressed the molecule through the layer onto the slab and lifted it off in several ways, and DFT relaxed only the highest point of the lowest one or two, with the height of its centre held and springs that keep its bonds from stretching far, which can raise it. A point whose layer then moved by over 0.8 Å is passed over, so the easiest way in may be lower. It lay 5.0 Å from the slab, and at -0.15 eV against the free molecule in rev-vdW-DF2. So no clear barrier over the gas was seen, but the potential may hide one further in. The layer moved by up to 0.3 Å in that relaxation, so a point further in may lie higher.", "in_rev-vdW-DF2": {"bonded": "Ir to 3 Ir; C to 1 Ir (×5)", "bonded_on_the_clean_face": "Ir to 3 Ir; C to 1 Ir (×5)", "bonds_to_the_slab_Å": {"Ir1–Ir(s)": [2.58, 2.61, 2.85], "C9–Ir(s)": [2.28], "C10–Ir(s)": [2.16], "C12–Ir(s)": [2.14], "C14–Ir(s)": [2.14], "C20–Ir(s)": [1.97]}, "own_bonds_Å": {"C2–C6": 1.54, "C6–C9": 1.51, "C9–C10": 1.43, "C10–C12": 1.49, "C12–C14": 1.52, "Ir1–C16": 2.15, "C9–C16": 1.51, "C14–C16": 1.52, "Ir1–C18": 1.86, "C18–O19": 1.17, "Ir1–C20": 2.08, "C20–O21": 1.2}, "bader_charge_e": -0.57, "bader_charges_e": {"Ir1": 0.38, "C2": 0.03, "C6": 0.06, "C9": -0.05, "C10": -0.1, "C12": -0.09, "C14": -0.09, "C16": -0.1, "C18": 0.88, "O19": -1.14, "C20": 0.76, "O21": -1.13}, "work_function_eV": {"the_layer_alone": 3.85, "with_it": 4.13}, "wavenumbers_cm-1": "62 63 71 84 96 100 140 148 178 182 212 229 231 255 374 396 421 448 457 467 481 486 507 547 589 604 654 729 774 833 846 886 906 924 941 958 991 1017 1028 1040 1130 1177 1193 1208 1230 1277 1285 1351 1371 1429 1441 1451 1702 1921 2887 2922 2927 2934 2986 2996 3002 3011 3054", "to_the_nearest_spectators_Å": ["H11–H(l) 2.14", "C20–H(l) 2.19", "C20–H(l) 2.35"], "structure_Å": "Ir1 0.00 0.00 1.90; C2 -0.39 3.89 4.40; H3 0.42 4.63 4.53; H4 -0.10 2.97 4.94; H5 -1.29 4.29 4.88; C6 -0.65 3.60 2.91; H7 -1.01 4.52 2.42; H8 -1.44 2.85 2.81; C9 0.58 3.10 2.20; C10 1.70 3.96 1.94; H11 1.69 5.01 2.24; C12 2.97 3.18 1.84; H13 3.77 3.48 2.54; C14 2.51 1.73 1.93; H15 3.22 1.04 2.39; C16 1.12 1.73 2.54; H17 1.17 1.65 3.64; C18 0.55 -0.94 3.40; O19 0.91 -1.52 4.34; C20 -1.91 -0.82 1.95; O21 -2.63 -1.02 2.88; Ir(s) -1.83 -1.07 0.00; Ir(s) 0.93 -1.13 -0.26; Ir(s) -0.50 1.32 -0.27; Ir(s) 0.82 3.63 -0.01; Ir(s) 3.60 3.58 -0.16; Ir(s) 2.28 1.23 -0.14; H(l) 0.85 6.97 2.41; H(l) -1.50 -2.90 2.48; H(l) -2.89 1.25 2.50"}, "doubts": ["Some of these results are doubtful; see the notes after them."], "notes_on_the_results": {"doubts": ["Ir(EtCp)(CO)2* has a ring that lies on the surface, and holds its Ir by only one carbon, so it's well on the way to splitting.", "Ir(EtCp)(CO)2* on the clean face has a ring that lies on the slab, and holds its Ir by only one carbon, so it's well on the way to splitting."]}, "run_times": ["a search for a fragment's layers with the learned potential PET-MAD (262 atoms): 4,219 s on 16 vCPUs (AMD EPYC).", "anneals by molecular dynamics, and relaxations with a learned potential, and not DFT (198 atoms): 129 s on one shared H100.", "relaxations with a learned potential, and not DFT, 2 runs (198 to 219 atoms): 2 to 3 s each on one shared H100.", "rev-vdW-DF2 relaxation of a slab in our DFT code, 8 runs (198 to 219 atoms): 288 to 1,360 s each on 16 vCPUs (AMD EPYC, Intel Xeon).", "a run of our DFT code that needed more memory, 3 runs (198 atoms): 354 to 473 s each on 16 vCPUs (AMD EPYC).", "rev-vdW-DF2 single point on a slab in our DFT code, with a search for lower electronic states, 4 runs (198 to 219 atoms): 757 to 1,155 s each on 32 vCPUs (AMD EPYC).", "a search for a fragment's poses with the learned potential PET-MAD (171 atoms): 3,372 s on 16 vCPUs (AMD EPYC).", "a search for a fragment's poses among spectators with the learned potential PET-MAD (219 atoms): 2,446 s on 16 vCPUs (AMD EPYC).", "r²SCAN+rVV10 single point on a slab in our DFT code, with a search for lower electronic states, 2 runs (198 atoms): 1,107 to 1,335 s each on 16 vCPUs (AMD EPYC).", "optB88-vdW single point on a slab in our DFT code, with a search for lower electronic states, 2 runs (198 atoms): 340 to 899 s each on 16 vCPUs (AMD EPYC, Intel Xeon).", "RPBE single point on a slab in our DFT code, with a search for lower electronic states, 2 runs (198 atoms): 278 to 311 s each on 16 vCPUs (AMD EPYC).", "rev-vdW-DF2 single point on a slab in our DFT code, with a search for lower electronic states, 2 runs (198 atoms): 130 to 388 s each on 16 vCPUs (AMD EPYC, Intel Xeon).", "rev-vdW-DF2 force constants of an adsorbate by finite differences in our DFT code, 4 runs (219 atoms): 3,009 to 6,845 s each on 16 vCPUs (Intel Xeon).", "r²SCAN+rVV10 single point on a slab in our DFT code, with a search for lower electronic states, 2 runs (219 atoms): 498 to 985 s each on 32 vCPUs (AMD EPYC, Intel Xeon).", "optB88-vdW single point on a slab in our DFT code, with a search for lower electronic states, 2 runs (219 atoms): 153 to 168 s each on 32 vCPUs (AMD EPYC).", "RPBE single point on a slab in our DFT code, with a search for lower electronic states, 2 runs (219 atoms): 147 to 265 s each on 32 vCPUs (AMD EPYC, Intel Xeon).", "rev-vdW-DF2 relaxation with a molecule's height held in our DFT code, with the learned potential PET-MAD choosing the steps, 2 runs (219 atoms): 1,271 to 1,996 s each on 16 vCPUs (AMD EPYC).", "a run of our DFT code that needed more memory (198 atoms): 891 s on 32 vCPUs (AMD EPYC).", "rev-vdW-DF2 single point on a slab in our DFT code, with a search for lower electronic states (198 atoms): 770 s on 60 vCPUs (AMD EPYC)."]}